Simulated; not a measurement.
{"formula": "CaNiGe", "space_group": "C2/m", "property": "electric field gradients and quadrupole couplings", "method": {"name": "r²SCAN", "program": "our DFT code", "known_error": "In our tests on 74 crystals, 83 quadrupole couplings of various elements lay typically 10% from the measured ones, and within 25% four times in five, though small ones can be far off."}, "notes": ["The gradients are for atoms at rest. Vzz is the tensor's principal value of largest size. A coupling is the size of eQVzz/h, for the isotope's tabulated quadrupole moment Q (Stone, IAEA, INDC(NDS)-0833, 2021).", "The gradient at Ni is less sure than the known error says. In our repeats of gradients over 0.3 × 10²¹ V/m² that passed our other checks, our DFT code's and VASP's sizes differed by over a quarter at 17 of 48 sites of Ni and 12 of 44 of Ir, against 4% of all others."], "caution": "Some of these results are doubtful; see the notes after them.", "values": {"sites": {"Ca": {"Vzz_1e21_V_per_m2": -1.73, "asymmetry": 0.77, "Vzz_axis": "towards a neighbouring Ni", "isotope": "43Ca", "quadrupole_coupling_size_MHz": 1.7, "highest_NQR_line_MHz": 0.342}, "Ni": {"Vzz_1e21_V_per_m2": -3.17, "asymmetry": 0.58, "isotope": "61Ni", "quadrupole_coupling_size_MHz": 12.4, "highest_NQR_line_MHz": 6.56}, "Ge": {"Vzz_1e21_V_per_m2": -12.9, "asymmetry": 0.85, "isotope": "73Ge", "quadrupole_coupling_size_MHz": 61.3, "highest_NQR_line_MHz": 9.59}}}, "structure": {"cell": {"a": 11.152, "b": 4.106, "c": 5.364, "beta": 103.74}, "sites": [["Ca", "4i", 0.1097, 0, 0.3089], ["Ni", "4i", 0.2025, 0, 0.8717], ["Ge", "4i", 0.3868, 0, 0.1987]], "relaxed_in": "r²SCAN", "starting_structure": "a calculated one from the Alexandria database"}, "ground_state": {"method": "r²SCAN", "program": "our DFT code", "energy_above_hull_meV_per_atom": 21, "magnetic_order": "none"}, "notes_on_the_results": {"notes": ["At Ni and Ge, a coarser mesh of k-points may change the gradient by up to a quarter, or by 0.04 × 10²¹ V/m² where it is small.", "Where the asymmetry is near 1, Vzz's sign and axis say little.", "The remaining notes are on the crystal's structure and ground state.", "The crystal lies 21 meV per atom above another structure of this formula, one from Alexandria in space group P2_1/c."]}, "run_times": {"this_property": ["Our DFT code, r²SCAN single point with electric field gradients, 2 runs (6 atoms): 9 s (1,536 k-points) and 20 s (3,456 k-points) on 16 vCPUs (AMD EPYC)."]}}